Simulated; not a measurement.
{"formula": "LaHfAuAs3", "space_group": "P2_1/m", "property": "optical response and colour of a metal", "method": {"name": "r²SCAN", "program": "dft", "known_error": "In our tests on 21 metals, its reflectance near 633 nm missed the measured one by 4 percentage points in the median, but by 19 to 28 in copper, TiN and AuAl₂, and in an earlier test by 38 in VN."}, "notes": ["The spectrum is that of independent particles, without local fields or spin–orbit coupling. The free electrons' damping isn't calculated, but taken as 0.1 eV. The transitions between bands are smeared by 0.1 eV, and their lifetimes, which would smooth peaks and dips, are left out.", "A reflectance is a flat surface's at normal incidence, and the colour is that of its mirror reflection in daylight. They and ε are means over polarisations. The film is free-standing and has that mean ε, and the sunlight is AM1.5G. The sphere is far smaller than the wavelength, and a value for a range is a mean over photon energy.", "r²SCAN misplaces the f levels of La, so the transitions from or to them are unreliable.", "The lowest plasmon is taken as the first energy at which ε₁ rises through zero with an ε₂ under 2, or under 5 if that zero is sharp. The strongest peak of energy loss can lie far higher. Over 8 eV ε₁ often grazes zero, so the plasmon can be many eV wide, and another zero could have counted. Its energy hasn't been tested against measurement."], "structure": {"cell": {"a": 7.86, "b": 3.992, "c": 9.156, "beta": 105.99}, "sites": [["La", "2e", 0.2132, 0.25, 0.2458], ["Hf", "2e", 0.6808, 0.25, 0.1626], ["Au", "2e", 0.1185, 0.25, 0.5783], ["As", "2e", 0.0926, 0.25, 0.8621], ["As", "2e", 0.5597, 0.25, 0.8555], ["As", "2e", 0.6958, 0.25, 0.4648]], "relaxed_in": "r²SCAN", "starting_structure": "a calculated one from the Alexandria database"}, "values": {"unscreened_plasma_energy_of_free_electrons_eV": 2.69, "least_unscreened_plasma_energy_over_polarisations_eV": 2.1, "polarisation_of_plasmon_and_onset": "in the direction in which the crystal conducts best", "lowest_plasmon_eV": 15.9, "interband_onset_eV": null, "reflectance_percent": {"450 nm": 46, "550 nm": 46, "633 nm": 41, "650 nm": 40}, "permittivity_at_633_nm": {"ε1": 13, "ε2": 12}, "interband_ε2": {"0.5 eV": 33, "0.75 eV": 24, "1 eV": 14, "1.25 eV": 9.5, "1.5 eV": 9.4, "2 eV": 13, "3 eV": 14, "5 eV": 9.2}, "colour_CIELAB": {"L*": 73, "a*": -4, "b*": -1, "C*": 4}, "sunlight_absorbed_by_an_opaque_piece_percent": 56, "daylight_through_a_10_nm_film_percent": 26, "width_of_hyperbolic_range_eV": 0.0, "absorption_of_a_small_sphere_in_water_um2_per_um3": {"400 to 700 nm": 12, "700 to 1350 nm": 6.8}, "mean_interband_ε2_from_800_to_2500_nm": 17}, "ground_state": {"method": "r²SCAN", "program": "dft", "energy_above_hull_meV_per_atom": 40, "magnetic_order": "none"}, "notes_on_the_results": {"notes": ["The free electrons' plasma energy is 2.69 eV (3.5 along b, 2.3 at 41° from a and 2.1 at 25° from c). The plasmon is given for light polarised in the direction in which the crystal conducts best. That polarisation's ε₁ first rises through zero at 1.24 eV, but with an ε₂ of 12 that is too damped to count as a plasmon. The lowest zero that is sharp, or has little loss, is the plasmon at 15.90 eV.", "Up to 8 eV, the mean ε₂ of the transitions between bands has a local peak of 19 at 2.5 eV. For light polarised in the direction in which the crystal conducts best, the ε₂ of the transitions between bands is already over 1 at 0.3 eV, the lowest energy that is looked at, so no onset is given. A clear window, in which it stays under 1 just above the plasmon, is looked for only where the plasmon lies under 5 eV.", "Between 0.5 and 5 eV, a small sphere of it in water absorbs with its most prominent peak at 1.16 eV, where its cross-section for each volume is 7.8 μm² per μm³ and ε is 2.5 + 10i for the polarisation that absorbs most. By 5 eV that cross-section has risen further, to 52. The sphere's plasmon needs ε₁ near −3.5 and a small ε₂.", "From 4.40 eV to 5.29 eV, ε₁ is negative for one polarisation and positive for another, and that is the widest of several such stretches. But to count as hyperbolic it has to be larger in size than ε₂ in both, and no such range is 0.05 eV wide. Within that stretch it comes nearest at 4.75 eV, where ε is −0.89 + 10i at 16° from c and 0.99 + 11i along b."]}, "run_times": {"this_property": ["r²SCAN single point with independent-particle optics (12 atoms, 240 k-points, 120-point k-mesh for the optics, 214 bands, k·p interpolation between the k-points): 46 s on 16 vCPUs (AMD EPYC)."]}}